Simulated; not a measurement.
{"formula": "Ba2Zn2P2O", "space_group": "C2/m", "property": "band gap under pressure", "method": {"name": "r²SCAN, from cells of slightly less and more volume with the shape and atoms relaxed, at 0 K", "program": "dft", "known_error": "In our tests of r²SCAN on nine mostly stiff crystals without moments, the gap's dE/d ln V was on average 1.0 eV from the measured one and its dE/dP 7 meV per GPa, though a soft crystal's error per GPa can be many times that."}, "notes": ["The remaining notes are on the crystal's structure and ground state.", "The gap of an oxide of Zn, Cd, In or tetravalent Sn in r²SCAN is often half the real one."], "caution": "Some of these results are doubtful; see the notes after them.", "values": {"gap_slope_with_pressure_meV_per_GPa": -14.8, "gap_slope_with_log_volume_eV": 0.9, "least_direct_gap_slope_with_log_volume_eV": 0.29, "hydrostatic_bulk_modulus_GPa": 60.4}, "structure": {"cell": {"a": 12.029, "b": 4.027, "c": 7.359, "beta": 122.38}, "sites": [["Ba", "4i", 0.4535, 0, 0.7087], ["Zn", "4i", 0.1951, 0, 0.0826], ["P", "4i", 0.1927, 0, 0.7348], ["O", "2a", 0, 0, 0]], "relaxed_in": "r²SCAN", "starting_structure": "a calculated one from the Open Quantum Materials Database"}, "ground_state": {"method": "r²SCAN", "program": "dft", "energy_above_hull_meV_per_atom": 15, "band_gap_eV": 1.18, "magnetic_order": "none"}, "notes_on_the_results": {"notes": ["With 2% less and more volume (steps of 0.02 in ln V), and the shape and atoms relaxed, the pressure changes by +1.27 and −1.15 GPa, which is a bulk modulus of 60.4 GPa. Each 1% of volume changes a by 0.31%, b by 0.25% and c by 0.43%, and the angles too.", "The r²SCAN gap changes by −19 meV when squeezed and by +16 meV when stretched, so dE/d ln V is 0.90 eV and dE/dP is −14.8 meV per GPa.", "The least direct gap changes by −5 meV when squeezed and by +6 meV when stretched, so its dE/d ln V is 0.29 eV and its dE/dP is −4.8 meV per GPa.", "A slope of under 1 eV in the volume is within the method's error, so even its sign is unsure."]}, "run_times": {"this_property": ["r²SCAN relaxation in a fixed cell, 7 runs (7 atoms, 240 k-points): from 5 s (3 steps) to 13 s (4 steps) on 16 vCPUs (AMD EPYC), summing to 69 s.", "r²SCAN single point with band energies, 3 runs (7 atoms, bands at 74 k-points): from 11 s (72 k-points) to 11 s (60 k-points) on 4 vCPUs (Intel Xeon), summing to 33 s.", "Together these used 21 vCPU-minutes."]}}